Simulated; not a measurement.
{"material": "amorphous Dy₀.₇Ga₀.₃O₀.₉₁N₀.₃₉ on GaN", "family": "amorphous insulators on GaN and silicon carbide", "design": {"channel": "GaN", "host": "Dy", "guest": "Ga", "share": 0.3, "nitrogen": 0.3}, "what": "one periodic stack of amorphous Dy₀.₇Ga₀.₃O₀.₉₁N₀.₃₉ and GaN(0001), with two interfaces", "formula": "Dy35Ga135H18N142O51", "method": "Quenched from the melt with the learned potential PET-MAD, and partly relaxed in r²SCAN (our DFT code) with the channel's inner planes held. The barriers use this stack's line-up, HSE06 edges for the channel, and dielectric-dependent PBE0 edges for the vibrating glass. The channel is two mirrored halves, whose backs are capped with hydrogen and face each other across a gap.", "check_against_measurements": {"summary": "Barriers for holes were compared with 18 photoemission values from three groups, mostly of simple oxides on GaN. A change of insulator within one group's values was 0.63 eV off, against 1.03 eV for predicting no change, but among the metal oxides alone it was hardly better than predicting no change. Barriers for electrons failed the same check (1.6 eV off, no better than no change), and oxynitrides, the interface's own dipole and the other properties are unchecked.", "properties": {"barrier for holes": {"bar": "missed, with an error in a change of 0.63 eV, where 0.5 was allowed and predicting no change gives 1.03", "least_change_taken_as_resolved": "0.65 eV"}}, "failed": {"barrier for electrons": "an error in a change of 1.63 eV, against a bar of 0.50 and 1.60 for predicting no change"}}, "known_limit": "Against 12 measured cases on GaN and SiC, ten of this method's conduction edges were within about 0.8 eV, as often high as low. MgO's was about 3 eV too low, and that of an oxide of Al and Ti 1.5 eV too high. So a change in the barrier for electrons between insulators was no better than predicting none. Where our DFT code holds a lanthanide's 4f shell in the core, it uses pslibrary's PAW files with an added f projector. That projector was set by agreement with VASP, so a repeat in VASP isn't wholly independent.", "caveats": ["The learned potential treated Dy as Y. DFT has Dy with its 4f shell in the core, so the edges leave out any 4f levels.", "By our own rule, a cell is partly crystallised if its cations' strongest Bragg peak is over half a perfect crystal's. Glassy ones have 0.15 to 0.4 of it, and some lie between.", "The hybrid's gaps of these glasses can miss those of real films by about 2 eV either way. Silica's is 9.9 eV against a measured 8.9 (Afanas'ev and Stesmans, 2000), and MgO's barriers on GaN are 2.3 eV for holes and 0.1 for electrons, against a measured 1.2 and 2.8 (Supardan and colleagues, 2019)."], "quench_ps": 13.8, "partly_crystallised": false, "strongest_bragg_peak_of_the_cations": 0.182, "barriers_ev": {"electrons": 0.766, "holes": -0.058}, "r2scan_gap_at_one_k_point_ev": 1.805, "largest_force_left_ev_angstrom": 0.123, "structure_from_learned_potential": {"lattice_angstrom": [[9.567, 5.524, 0.0], [-9.567, 5.524, 0.0], [0.0, 0.0, 47.802]], "sites_fractional": [["Ga", 0.006, 0.5051, 0.5909], ["Ga", 0.1677, 0.8383, 0.5839], ["Ga", 0.0001, 0.0071, 0.5868], ["Ga", 0.1701, 0.3314, 0.5889], ["Ga", 0.3328, 0.672, 0.5862], ["Ga", 0.3411, 0.1685, 0.5882], ["Ga", 0.503, 0.4984, 0.5888], ["Ga", 0.6714, 0.8361, 0.5865], ["Ga", 0.5024, 0.0007, 0.5776], ["Ga", 0.6703, 0.3421, 0.5855], ["Ga", 0.8405, 0.6755, 0.5892], ["Ga", 0.84, 0.1744, 0.5896], ["N", 0.1665, 0.6687, 0.5732], ["N", 0.3368, 0.0032, 0.5718], ["N", 0.173, 0.1675, 0.574], ["N", 0.336, 0.5037, 0.5752], ["N", 0.5028, 0.8334, 0.5724], ["N", 0.5017, 0.336, 0.5729], ["N", 0.6696, 0.6671, 0.5747], ["N", 0.8333, 0.0066, 0.5735], ["N", 0.6708, 0.1708, 0.5742], ["N", 0.8416, 0.5078, 0.5746], ["N", 0.0009, 0.8401, 0.573], ["N", 0.0049, 0.3387, 0.5752], ["Ga", 0.1656, 0.6654, 0.5326], ["Ga", 0.3317, 0.001, 0.531], ["Ga", 0.1674, 0.1669, 0.5331], ["Ga", 0.3336, 0.4995, 0.5336], ["Ga", 0.5003, 0.8308, 0.5312], ["Ga", 0.4996, 0.3338, 0.5326], ["Ga", 0.6672, 0.6656, 0.5334], ["Ga", 0.8336, 0.0014, 0.5328], ["Ga", 0.6704, 0.1698, 0.5319], ["Ga", 0.8362, 0.5026, 0.5335], ["Ga", 0.9986, 0.8338, 0.5325], ["Ga", 0.0012, 0.3348, 0.5339], ["N", 0.0, 0.5, 0.5192], ["N", 0.1667, 0.8333, 0.5192], ["N", 0.0, 0.0, 0.5192], ["N", 0.1667, 0.3333, 0.5192], ["N", 0.3333, 0.6667, 0.5192], ["N", 0.3333, 0.1667, 0.5192], ["N", 0.5, 0.5, 0.5192], ["N", 0.6667, 0.8333, 0.5192], ["N", 0.5, 0.0, 0.5192], ["N", 0.6667, 0.3333, 0.5192], ["N", 0.8333, 0.6667, 0.5192], ["N", 0.8333, 0.1667, 0.5192], ["Ga", 0.0, 0.5, 0.4783], ["Ga", 0.1667, 0.8333, 0.4783], ["Ga", 0.0, 0.0, 0.4783], ["Ga", 0.1667, 0.3333, 0.4783], ["Ga", 0.3333, 0.6667, 0.4783], ["Ga", 0.3333, 0.1667, 0.4783], ["Ga", 0.5, 0.5, 0.4783], ["Ga", 0.6667, 0.8333, 0.4783], ["Ga", 0.5, 0.0, 0.4783], ["Ga", 0.6667, 0.3333, 0.4783], ["Ga", 0.8333, 0.6667, 0.4783], ["Ga", 0.8333, 0.1667, 0.4783], ["N", 0.1667, 0.6667, 0.4649], ["N", 0.3333, 1.0, 0.4649], ["N", 0.1667, 0.1667, 0.4649], ["N", 0.3333, 0.5, 0.4649], ["N", 0.5, 0.8333, 0.4649], ["N", 0.5, 0.3333, 0.4649], ["N", 0.6667, 0.6667, 0.4649], ["N", 0.8333, 1.0, 0.4649], ["N", 0.6667, 0.1667, 0.4649], ["N", 0.8333, 0.5, 0.4649], ["N", 0.0, 0.8333, 0.4649], ["N", 1.0, 0.3333, 0.4649], ["Ga", 0.1667, 0.6667, 0.424], ["Ga", 0.3333, 1.0, 0.424], ["Ga", 0.1667, 0.1667, 0.424], ["Ga", 0.3333, 0.5, 0.424], ["Ga", 0.5, 0.8333, 0.424], ["Ga", 0.5, 0.3333, 0.424], ["Ga", 0.6667, 0.6667, 0.424], ["Ga", 0.8333, 1.0, 0.424], ["Ga", 0.6667, 0.1667, 0.424], ["Ga", 0.8333, 0.5, 0.424], ["Ga", 0.0, 0.8333, 0.424], ["Ga", 1.0, 0.3333, 0.424], ["N", 0.0, 0.5, 0.4106], ["N", 0.1667, 0.8333, 0.4106], ["N", 0.0, 0.0, 0.4106], ["N", 0.1667, 0.3333, 0.4106], ["N", 0.3333, 0.6667, 0.4106], ["N", 0.3333, 0.1667, 0.4106], ["N", 0.5, 0.5, 0.4106], ["N", 0.6667, 0.8333, 0.4106], ["N", 0.5, 0.0, 0.4106], ["N", 0.6667, 0.3333, 0.4106], ["N", 0.8333, 0.6667, 0.4106], ["N", 0.8333, 0.1667, 0.4106], ["Ga", 0.0, 0.5, 0.3696], ["Ga", 0.1667, 0.8333, 0.3696], ["Ga", 0.0, 0.0, 0.3696], ["Ga", 0.1667, 0.3333, 0.3696], ["Ga", 0.3333, 0.6667, 0.3696], ["Ga", 0.3333, 0.1667, 0.3696], ["Ga", 0.5, 0.5, 0.3696], ["Ga", 0.6667, 0.8333, 0.3696], ["Ga", 0.5, 0.0, 0.3696], ["Ga", 0.6667, 0.3333, 0.3696], ["Ga", 0.8333, 0.6667, 0.3696], ["Ga", 0.8333, 0.1667, 0.3696], ["N", 0.1667, 0.6667, 0.3562], ["N", 0.3333, 1.0, 0.3562], ["N", 0.1667, 0.1667, 0.3562], ["N", 0.3333, 0.5, 0.3562], ["N", 0.5, 0.8333, 0.3562], ["N", 0.5, 0.3333, 0.3562], ["N", 0.6667, 0.6667, 0.3562], ["N", 0.8333, 1.0, 0.3562], ["N", 0.6667, 0.1667, 0.3562], ["N", 0.8333, 0.5, 0.3562], ["N", 0.0, 0.8333, 0.3562], ["N", 1.0, 0.3333, 0.3562], ["H", 0.3333, 1.0, 0.3349], ["H", 0.1667, 0.1667, 0.3349], ["H", 0.3333, 0.5, 0.3349], ["H", 0.5, 0.8333, 0.3349], ["H", 0.6667, 0.6667, 0.3349], ["H", 0.6667, 0.1667, 0.3349], ["H", 0.8333, 0.5, 0.3349], ["H", 0.0, 0.8333, 0.3349], ["H", 1.0, 0.3333, 0.3349], ["Ga", 0.0013, 0.5047, 0.9971], ["Ga", 0.1687, 0.834, 0.9986], ["Ga", 0.9963, 0.9983, 0.9983], ["Ga", 0.1629, 0.3327, 0.0005], ["Ga", 0.3388, 0.6649, 0.9995], ["Ga", 0.3331, 0.1662, 0.0], ["Ga", 0.4939, 0.4941, 0.0039], ["Ga", 0.6689, 0.8396, 0.0022], ["Ga", 0.4999, 0.0031, 0.002], ["Ga", 0.6689, 0.3351, 0.0019], ["Ga", 0.8279, 0.6653, 0.9987], ["Ga", 0.8318, 0.1717, 0.9987], ["N", 0.1706, 0.6685, 0.012], ["N", 0.3314, 0.9994, 0.0136], ["N", 0.1648, 0.1648, 0.0128], ["N", 0.3287, 0.4968, 0.0148], ["N", 0.5005, 0.8361, 0.014], ["N", 0.4999, 0.3291, 0.0149], ["N", 0.6635, 0.6684, 0.0134], ["N", 0.8347, 0.0062, 0.0134], ["N", 0.6668, 0.1677, 0.0139], ["N", 0.8346, 0.5038, 0.013], ["N", 0.9987, 0.8313, 0.012], ["N", 0.9968, 0.3359, 0.0128], ["Ga", 0.1669, 0.6667, 0.0533], ["Ga", 0.3324, 0.9996, 0.0544], ["Ga", 0.1663, 0.1664, 0.0539], ["Ga", 0.3319, 0.4997, 0.0551], ["Ga", 0.4996, 0.8331, 0.0547], ["Ga", 0.4998, 0.3318, 0.0552], ["Ga", 0.6673, 0.6673, 0.0546], ["Ga", 0.8346, 0.0018, 0.0543], ["Ga", 0.6674, 0.1668, 0.0547], ["Ga", 0.8346, 0.5012, 0.054], ["Ga", 0.0002, 0.8332, 0.0534], ["Ga", 0.9993, 0.334, 0.0537], ["N", 0.0, 0.5, 0.0677], ["N", 0.1667, 0.8333, 0.0677], ["N", 0.0, 0.0, 0.0677], ["N", 0.1667, 0.3333, 0.0677], ["N", 0.3333, 0.6667, 0.0677], ["N", 0.3333, 0.1667, 0.0677], ["N", 0.5, 0.5, 0.0677], ["N", 0.6667, 0.8333, 0.0677], ["N", 0.5, 0.0, 0.0677], ["N", 0.6667, 0.3333, 0.0677], ["N", 0.8333, 0.6667, 0.0677], ["N", 0.8333, 0.1667, 0.0677], ["Ga", 0.0, 0.5, 0.1087], ["Ga", 0.1667, 0.8333, 0.1087], ["Ga", 0.0, 0.0, 0.1087], ["Ga", 0.1667, 0.3333, 0.1087], ["Ga", 0.3333, 0.6667, 0.1087], ["Ga", 0.3333, 0.1667, 0.1087], ["Ga", 0.5, 0.5, 0.1087], ["Ga", 0.6667, 0.8333, 0.1087], ["Ga", 0.5, 0.0, 0.1087], ["Ga", 0.6667, 0.3333, 0.1087], ["Ga", 0.8333, 0.6667, 0.1087], ["Ga", 0.8333, 0.1667, 0.1087], ["N", 0.1667, 0.6667, 0.1221], ["N", 0.3333, 1.0, 0.1221], ["N", 0.1667, 0.1667, 0.1221], ["N", 0.3333, 0.5, 0.1221], ["N", 0.5, 0.8333, 0.1221], ["N", 0.5, 0.3333, 0.1221], ["N", 0.6667, 0.6667, 0.1221], ["N", 0.8333, 1.0, 0.1221], ["N", 0.6667, 0.1667, 0.1221], ["N", 0.8333, 0.5, 0.1221], ["N", 0.0, 0.8333, 0.1221], ["N", 1.0, 0.3333, 0.1221], ["Ga", 0.1667, 0.6667, 0.163], ["Ga", 0.3333, 1.0, 0.163], ["Ga", 0.1667, 0.1667, 0.163], ["Ga", 0.3333, 0.5, 0.163], ["Ga", 0.5, 0.8333, 0.163], ["Ga", 0.5, 0.3333, 0.163], ["Ga", 0.6667, 0.6667, 0.163], ["Ga", 0.8333, 1.0, 0.163], ["Ga", 0.6667, 0.1667, 0.163], ["Ga", 0.8333, 0.5, 0.163], ["Ga", 0.0, 0.8333, 0.163], ["Ga", 1.0, 0.3333, 0.163], ["N", 0.0, 0.5, 0.1764], ["N", 0.1667, 0.8333, 0.1764], ["N", 0.0, 0.0, 0.1764], ["N", 0.1667, 0.3333, 0.1764], ["N", 0.3333, 0.6667, 0.1764], ["N", 0.3333, 0.1667, 0.1764], ["N", 0.5, 0.5, 0.1764], ["N", 0.6667, 0.8333, 0.1764], ["N", 0.5, 0.0, 0.1764], ["N", 0.6667, 0.3333, 0.1764], ["N", 0.8333, 0.6667, 0.1764], ["N", 0.8333, 0.1667, 0.1764], ["Ga", 0.0, 0.5, 0.2173], ["Ga", 0.1667, 0.8333, 0.2173], ["Ga", 0.0, 0.0, 0.2173], ["Ga", 0.1667, 0.3333, 0.2173], ["Ga", 0.3333, 0.6667, 0.2173], ["Ga", 0.3333, 0.1667, 0.2173], ["Ga", 0.5, 0.5, 0.2173], ["Ga", 0.6667, 0.8333, 0.2173], ["Ga", 0.5, 0.0, 0.2173], ["Ga", 0.6667, 0.3333, 0.2173], ["Ga", 0.8333, 0.6667, 0.2173], ["Ga", 0.8333, 0.1667, 0.2173], ["N", 0.1667, 0.6667, 0.2307], ["N", 0.3333, 1.0, 0.2307], ["N", 0.1667, 0.1667, 0.2307], ["N", 0.3333, 0.5, 0.2307], ["N", 0.5, 0.8333, 0.2307], ["N", 0.5, 0.3333, 0.2307], ["N", 0.6667, 0.6667, 0.2307], ["N", 0.8333, 1.0, 0.2307], ["N", 0.6667, 0.1667, 0.2307], ["N", 0.8333, 0.5, 0.2307], ["N", 0.0, 0.8333, 0.2307], ["N", 1.0, 0.3333, 0.2307], ["H", 0.3333, 1.0, 0.2521], ["H", 0.1667, 0.1667, 0.2521], ["H", 0.3333, 0.5, 0.2521], ["H", 0.5, 0.8333, 0.2521], ["H", 0.6667, 0.6667, 0.2521], ["H", 0.6667, 0.1667, 0.2521], ["H", 0.8333, 0.5, 0.2521], ["H", 0.0, 0.8333, 0.2521], ["H", 1.0, 0.3333, 0.2521], ["Ga", 0.2956, 0.9759, 0.809], ["O", 0.8318, 0.0536, 0.9067], ["O", 0.1794, 0.8539, 0.622], ["Dy", 0.283, 0.0211, 0.7048], ["Dy", 0.7169, 0.5206, 0.8834], ["Dy", 0.6084, 0.6477, 0.9419], ["N", 0.9528, 0.0899, 0.7861], ["N", 0.2161, 0.4092, 0.7456], ["Dy", 0.6486, 0.8172, 0.7242], ["O", 0.1658, 0.2996, 0.6265], ["N", 0.1115, 0.9259, 0.7942], ["O", 0.1958, 0.1181, 0.8556], ["Dy", 0.3425, 0.5466, 0.7095], ["Dy", 0.6941, 0.8616, 0.8789], ["N", 0.4538, 0.1648, 0.8079], ["N", 0.1533, 0.0884, 0.7336], ["O", 0.677, 0.3464, 0.6235], ["Dy", 0.7253, 0.1465, 0.7055], ["Ga", 0.0745, 0.0384, 0.7688], ["N", 0.3486, 0.1676, 0.9596], ["O", 0.9003, 0.8932, 0.6895], ["Ga", 0.8416, 0.0252, 0.9457], ["O", 0.6039, 0.0303, 0.8634], ["N", 0.636, 0.9949, 0.7471], ["Dy", 0.4784, 0.6544, 0.6461], ["O", 0.781, 0.7461, 0.7413], ["O", 0.5408, 0.4076, 0.9138], ["Dy", 0.9906, 0.7993, 0.9347], ["Dy", 0.6224, 0.3842, 0.7086], ["Dy", 0.339, 0.306, 0.7501], ["O", 0.8672, 0.695, 0.6278], ["O", 0.9698, 0.9997, 0.6249], ["O", 0.2349, 0.3113, 0.8991], ["Ga", 0.8398, 0.3845, 0.9418], ["N", 0.4115, 0.0429, 0.9059], ["O", 0.8124, 0.1686, 0.9588], ["Dy", 0.0664, 0.8759, 0.8655], ["Dy", 0.041, 0.8909, 0.6487], ["Dy", 0.0568, 0.3617, 0.6564], ["N", 0.9421, 0.1859, 0.6966], ["O", 0.6715, 0.3302, 0.9622], ["N", 0.9808, 0.9923, 0.9588], ["Dy", 0.9967, 0.4946, 0.878], ["Ga", 0.7636, 0.0298, 0.778], ["Dy", 0.3064, 0.497, 0.8661], ["N", 0.3545, 0.8464, 0.7911], ["N", 0.7227, 0.1429, 0.804], ["N", 0.3807, 0.6616, 0.9608], ["O", 0.0441, 0.7519, 0.7267], ["Ga", 0.8473, 0.5641, 0.822], ["N", 0.0286, 0.5257, 0.6319], ["N", 0.2961, 0.7284, 0.7341], ["O", 0.3759, 0.1619, 0.6255], ["Dy", 0.8829, 0.8648, 0.8114], ["Ga", 0.4248, 0.8961, 0.7526], ["O", 0.0813, 0.354, 0.8515], ["O", 0.8527, 0.6969, 0.8473], ["Dy", 0.3721, 0.2136, 0.8843], ["O", 0.4912, 0.4659, 0.9661], ["O", 0.6224, 0.0129, 0.6707], ["O", 0.8908, 0.9539, 0.8537], ["O", 0.4548, 0.1894, 0.6824], ["Ga", 0.1594, 0.6944, 0.7073], ["Dy", 0.1667, 0.1713, 0.9393], ["O", 0.4978, 0.6472, 0.7495], ["Dy", 0.6045, 0.1997, 0.7683], ["Ga", 0.4396, 0.3247, 0.8191], ["Dy", 0.0108, 0.3732, 0.7346], ["Dy", 0.5389, 0.895, 0.8195], ["O", 0.7757, 0.313, 0.737], ["O", 0.4939, 0.9959, 0.9619], ["O", 0.575, 0.3832, 0.755], ["O", 0.2851, 0.4707, 0.6673], ["O", 0.1657, 0.0901, 0.6756], ["O", 0.9865, 0.6847, 0.8946], ["Dy", 0.0739, 0.719, 0.7724], ["Dy", 0.3334, 0.2944, 0.6542], ["O", 0.2582, 0.8842, 0.847], ["Ga", 0.5138, 0.3298, 0.9486], ["O", 0.4924, 0.4836, 0.6276], ["O", 0.4243, 0.3924, 0.7087], ["O", 0.477, 0.7378, 0.855], ["O", 0.1589, 0.3345, 0.9618], ["Dy", 0.3659, 0.8347, 0.8812], ["N", 0.5383, 0.3648, 0.8544], ["N", 0.8534, 0.6494, 0.7895], ["O", 0.0852, 0.9917, 0.9054], ["O", 0.544, 0.8637, 0.9119], ["O", 0.6539, 0.8322, 0.6247], ["O", 0.7122, 0.704, 0.9017], ["O", 0.7303, 0.3106, 0.6776], ["O", 0.0605, 0.4963, 0.7811], ["Dy", 0.19, 0.5169, 0.9381], ["O", 0.3399, 0.7126, 0.6248], ["O", 0.787, 0.5823, 0.6909], ["O", 0.8016, 0.6696, 0.96], ["N", 0.8595, 0.4217, 0.8383], ["O", 0.8409, 0.1845, 0.6285], ["O", 0.5381, 0.7107, 0.6885], ["Dy", 0.6337, 0.5882, 0.7734], ["Ga", 0.8824, 0.7411, 0.7116], ["Dy", 0.9595, 0.315, 0.8105], ["Dy", 0.7976, 0.9982, 0.651], ["Dy", 0.3059, 0.5738, 0.7762], ["Ga", 0.0394, 0.0894, 0.7033], ["O", 0.6772, 0.8369, 0.7984], ["Dy", 0.8266, 0.5052, 0.6499], ["Ga", 0.3469, 0.0106, 0.943], ["O", 0.4277, 0.0662, 0.74], ["O", 0.6741, 0.8637, 0.9615], ["Ga", 0.1816, 0.7061, 0.6394], ["O", 0.1843, 0.8583, 0.9587], ["O", 0.1843, 0.8001, 0.675], ["O", 0.0881, 0.5083, 0.6983], ["Dy", 0.0396, 0.1522, 0.8739], ["Dy", 0.6397, 0.2235, 0.8395], ["N", 0.797, 0.3514, 0.9032], ["Dy", 0.5668, 0.1578, 0.648], ["Dy", 0.6504, 0.1136, 0.9093], ["N", 0.0037, 0.5162, 0.9576], ["N", 0.4056, 0.4467, 0.798], ["Ga", 0.4947, 0.8395, 0.9491], ["N", 0.225, 0.5953, 0.8923]]}, "structure_after_r2scan": {"lattice_angstrom": [[9.567, 5.524, 0.0], [-9.567, 5.524, 0.0], [0.0, 0.0, 47.802]], "sites_fractional": [["Ga", 0.003, 0.5004, 0.5906], ["Ga", 0.1655, 0.8345, 0.5847], ["Ga", 0.9976, 0.002, 0.5872], ["Ga", 0.1671, 0.3269, 0.5892], ["Ga", 0.3298, 0.6681, 0.5865], ["Ga", 0.3379, 0.1657, 0.5886], ["Ga", 0.4993, 0.4941, 0.5893], ["Ga", 0.6684, 0.8308, 0.5867], ["Ga", 0.5002, 0.997, 0.578], ["Ga", 0.6671, 0.3374, 0.5857], ["Ga", 0.8367, 0.6691, 0.5892], ["Ga", 0.8377, 0.1695, 0.5891], ["N", 0.1644, 0.6658, 0.5732], ["N", 0.3344, 0.9999, 0.5723], ["N", 0.1698, 0.1633, 0.574], ["N", 0.333, 0.5, 0.5753], ["N", 0.5003, 0.8297, 0.5725], ["N", 0.4991, 0.3325, 0.5731], ["N", 0.6668, 0.6623, 0.5747], ["N", 0.8309, 0.0017, 0.5735], ["N", 0.6689, 0.1671, 0.574], ["N", 0.8385, 0.5028, 0.5744], ["N", 0.9985, 0.8353, 0.5733], ["N", 0.0027, 0.3346, 0.5749], ["Ga", 0.1654, 0.6653, 0.5327], ["Ga", 0.3313, 0.0007, 0.5315], ["Ga", 0.167, 0.1663, 0.5334], ["Ga", 0.3331, 0.499, 0.5338], ["Ga", 0.5001, 0.8303, 0.5315], ["Ga", 0.4993, 0.3336, 0.5328], ["Ga", 0.6668, 0.6648, 0.5336], ["Ga", 0.8333, 0.0007, 0.533], ["Ga", 0.67, 0.1693, 0.5321], ["Ga", 0.8358, 0.502, 0.5336], ["Ga", 0.9983, 0.8333, 0.5328], ["Ga", 0.0012, 0.3344, 0.5339], ["N", 0.0, 0.5, 0.5192], ["N", 0.1667, 0.8333, 0.5192], ["N", 0.0, 0.0, 0.5192], ["N", 0.1667, 0.3333, 0.5192], ["N", 0.3333, 0.6667, 0.5192], ["N", 0.3333, 0.1667, 0.5192], ["N", 0.5, 0.5, 0.5192], ["N", 0.6667, 0.8333, 0.5192], ["N", 0.5, 0.0, 0.5192], ["N", 0.6667, 0.3333, 0.5192], ["N", 0.8333, 0.6667, 0.5192], ["N", 0.8333, 0.1667, 0.5192], ["Ga", 0.0, 0.5, 0.4783], ["Ga", 0.1667, 0.8333, 0.4783], ["Ga", 0.0, 0.0, 0.4783], ["Ga", 0.1667, 0.3333, 0.4783], ["Ga", 0.3333, 0.6667, 0.4783], ["Ga", 0.3333, 0.1667, 0.4783], ["Ga", 0.5, 0.5, 0.4783], ["Ga", 0.6667, 0.8333, 0.4783], ["Ga", 0.5, 0.0, 0.4783], ["Ga", 0.6667, 0.3333, 0.4783], ["Ga", 0.8333, 0.6667, 0.4783], ["Ga", 0.8333, 0.1667, 0.4783], ["N", 0.1667, 0.6667, 0.4649], ["N", 0.3333, 1.0, 0.4649], ["N", 0.1667, 0.1667, 0.4649], ["N", 0.3333, 0.5, 0.4649], ["N", 0.5, 0.8333, 0.4649], ["N", 0.5, 0.3333, 0.4649], ["N", 0.6667, 0.6667, 0.4649], ["N", 0.8333, 1.0, 0.4649], ["N", 0.6667, 0.1667, 0.4649], ["N", 0.8333, 0.5, 0.4649], ["N", 0.0, 0.8333, 0.4649], ["N", 1.0, 0.3333, 0.4649], ["Ga", 0.1667, 0.6667, 0.424], ["Ga", 0.3333, 1.0, 0.424], ["Ga", 0.1667, 0.1667, 0.424], ["Ga", 0.3333, 0.5, 0.424], ["Ga", 0.5, 0.8333, 0.424], ["Ga", 0.5, 0.3333, 0.424], ["Ga", 0.6667, 0.6667, 0.424], ["Ga", 0.8333, 1.0, 0.424], ["Ga", 0.6667, 0.1667, 0.424], ["Ga", 0.8333, 0.5, 0.424], ["Ga", 0.0, 0.8333, 0.424], ["Ga", 1.0, 0.3333, 0.424], ["N", 0.0, 0.5, 0.4106], ["N", 0.1667, 0.8333, 0.4106], ["N", 0.0, 0.0, 0.4106], ["N", 0.1667, 0.3333, 0.4106], ["N", 0.3333, 0.6667, 0.4106], ["N", 0.3333, 0.1667, 0.4106], ["N", 0.5, 0.5, 0.4106], ["N", 0.6667, 0.8333, 0.4106], ["N", 0.5, 0.0, 0.4106], ["N", 0.6667, 0.3333, 0.4106], ["N", 0.8333, 0.6667, 0.4106], ["N", 0.8333, 0.1667, 0.4106], ["Ga", 0.0, 0.5, 0.3696], ["Ga", 0.1667, 0.8333, 0.3696], ["Ga", 0.0, 0.0, 0.3696], ["Ga", 0.1667, 0.3333, 0.3696], ["Ga", 0.3333, 0.6667, 0.3696], ["Ga", 0.3333, 0.1667, 0.3696], ["Ga", 0.5, 0.5, 0.3696], ["Ga", 0.6667, 0.8333, 0.3696], ["Ga", 0.5, 0.0, 0.3696], ["Ga", 0.6667, 0.3333, 0.3696], ["Ga", 0.8333, 0.6667, 0.3696], ["Ga", 0.8333, 0.1667, 0.3696], ["N", 0.1667, 0.6667, 0.3562], ["N", 0.3333, 1.0, 0.3562], ["N", 0.1667, 0.1667, 0.3562], ["N", 0.3333, 0.5, 0.3562], ["N", 0.5, 0.8333, 0.3562], ["N", 0.5, 0.3333, 0.3562], ["N", 0.6667, 0.6667, 0.3562], ["N", 0.8333, 1.0, 0.3562], ["N", 0.6667, 0.1667, 0.3562], ["N", 0.8333, 0.5, 0.3562], ["N", 0.0, 0.8333, 0.3562], ["N", 1.0, 0.3333, 0.3562], ["H", 0.3333, 1.0, 0.3349], ["H", 0.1667, 0.1667, 0.3349], ["H", 0.3333, 0.5, 0.3349], ["H", 0.5, 0.8333, 0.3349], ["H", 0.6667, 0.6667, 0.3349], ["H", 0.6667, 0.1667, 0.3349], ["H", 0.8333, 0.5, 0.3349], ["H", 0.0, 0.8333, 0.3349], ["H", 1.0, 0.3333, 0.3349], ["Ga", 0.9999, 0.5038, 0.997], ["Ga", 0.1683, 0.833, 0.9986], ["Ga", 0.9956, 0.9972, 0.9979], ["Ga", 0.1626, 0.3318, 0.0002], ["Ga", 0.3373, 0.6635, 0.9992], ["Ga", 0.3326, 0.1651, 0.9999], ["Ga", 0.4937, 0.4935, 0.0034], ["Ga", 0.6687, 0.8388, 0.002], ["Ga", 0.5002, 0.0025, 0.0018], ["Ga", 0.6682, 0.3344, 0.0016], ["Ga", 0.8275, 0.6649, 0.998], ["Ga", 0.8317, 0.1707, 0.9982], ["N", 0.1696, 0.6675, 0.012], ["N", 0.3316, 0.9986, 0.0135], ["N", 0.1645, 0.164, 0.0127], ["N", 0.3286, 0.4959, 0.0147], ["N", 0.5003, 0.8352, 0.0139], ["N", 0.4995, 0.3287, 0.0147], ["N", 0.6637, 0.6677, 0.0132], ["N", 0.8345, 0.0054, 0.0132], ["N", 0.6671, 0.1675, 0.0137], ["N", 0.8336, 0.5033, 0.0129], ["N", 0.9984, 0.8305, 0.0117], ["N", 0.9965, 0.3349, 0.0127], ["Ga", 0.1668, 0.6666, 0.0533], ["Ga", 0.3324, 0.9995, 0.0543], ["Ga", 0.1662, 0.1663, 0.0537], ["Ga", 0.3318, 0.4995, 0.0549], ["Ga", 0.4995, 0.833, 0.0546], ["Ga", 0.4998, 0.3318, 0.055], ["Ga", 0.6673, 0.6672, 0.0544], ["Ga", 0.8345, 0.0019, 0.0541], ["Ga", 0.6675, 0.1668, 0.0545], ["Ga", 0.8344, 0.5013, 0.0538], ["Ga", 0.9999, 0.833, 0.0532], ["Ga", 0.9992, 0.3338, 0.0536], ["N", 0.0, 0.5, 0.0677], ["N", 0.1667, 0.8333, 0.0677], ["N", 0.0, 0.0, 0.0677], ["N", 0.1667, 0.3333, 0.0677], ["N", 0.3333, 0.6667, 0.0677], ["N", 0.3333, 0.1667, 0.0677], ["N", 0.5, 0.5, 0.0677], ["N", 0.6667, 0.8333, 0.0677], ["N", 0.5, 0.0, 0.0677], ["N", 0.6667, 0.3333, 0.0677], ["N", 0.8333, 0.6667, 0.0677], ["N", 0.8333, 0.1667, 0.0677], ["Ga", 0.0, 0.5, 0.1087], ["Ga", 0.1667, 0.8333, 0.1087], ["Ga", 0.0, 0.0, 0.1087], ["Ga", 0.1667, 0.3333, 0.1087], ["Ga", 0.3333, 0.6667, 0.1087], ["Ga", 0.3333, 0.1667, 0.1087], ["Ga", 0.5, 0.5, 0.1087], ["Ga", 0.6667, 0.8333, 0.1087], ["Ga", 0.5, 0.0, 0.1087], ["Ga", 0.6667, 0.3333, 0.1087], ["Ga", 0.8333, 0.6667, 0.1087], ["Ga", 0.8333, 0.1667, 0.1087], ["N", 0.1667, 0.6667, 0.1221], ["N", 0.3333, 1.0, 0.1221], ["N", 0.1667, 0.1667, 0.1221], ["N", 0.3333, 0.5, 0.1221], ["N", 0.5, 0.8333, 0.1221], ["N", 0.5, 0.3333, 0.1221], ["N", 0.6667, 0.6667, 0.1221], ["N", 0.8333, 1.0, 0.1221], ["N", 0.6667, 0.1667, 0.1221], ["N", 0.8333, 0.5, 0.1221], ["N", 0.0, 0.8333, 0.1221], ["N", 1.0, 0.3333, 0.1221], ["Ga", 0.1667, 0.6667, 0.163], ["Ga", 0.3333, 1.0, 0.163], ["Ga", 0.1667, 0.1667, 0.163], ["Ga", 0.3333, 0.5, 0.163], ["Ga", 0.5, 0.8333, 0.163], ["Ga", 0.5, 0.3333, 0.163], ["Ga", 0.6667, 0.6667, 0.163], ["Ga", 0.8333, 1.0, 0.163], ["Ga", 0.6667, 0.1667, 0.163], ["Ga", 0.8333, 0.5, 0.163], ["Ga", 0.0, 0.8333, 0.163], ["Ga", 1.0, 0.3333, 0.163], ["N", 0.0, 0.5, 0.1764], ["N", 0.1667, 0.8333, 0.1764], ["N", 0.0, 0.0, 0.1764], ["N", 0.1667, 0.3333, 0.1764], ["N", 0.3333, 0.6667, 0.1764], ["N", 0.3333, 0.1667, 0.1764], ["N", 0.5, 0.5, 0.1764], ["N", 0.6667, 0.8333, 0.1764], ["N", 0.5, 0.0, 0.1764], ["N", 0.6667, 0.3333, 0.1764], ["N", 0.8333, 0.6667, 0.1764], ["N", 0.8333, 0.1667, 0.1764], ["Ga", 0.0, 0.5, 0.2173], ["Ga", 0.1667, 0.8333, 0.2173], ["Ga", 0.0, 0.0, 0.2173], ["Ga", 0.1667, 0.3333, 0.2173], ["Ga", 0.3333, 0.6667, 0.2173], ["Ga", 0.3333, 0.1667, 0.2173], ["Ga", 0.5, 0.5, 0.2173], ["Ga", 0.6667, 0.8333, 0.2173], ["Ga", 0.5, 0.0, 0.2173], ["Ga", 0.6667, 0.3333, 0.2173], ["Ga", 0.8333, 0.6667, 0.2173], ["Ga", 0.8333, 0.1667, 0.2173], ["N", 0.1667, 0.6667, 0.2307], ["N", 0.3333, 1.0, 0.2307], ["N", 0.1667, 0.1667, 0.2307], ["N", 0.3333, 0.5, 0.2307], ["N", 0.5, 0.8333, 0.2307], ["N", 0.5, 0.3333, 0.2307], ["N", 0.6667, 0.6667, 0.2307], ["N", 0.8333, 1.0, 0.2307], ["N", 0.6667, 0.1667, 0.2307], ["N", 0.8333, 0.5, 0.2307], ["N", 0.0, 0.8333, 0.2307], ["N", 1.0, 0.3333, 0.2307], ["H", 0.3333, 1.0, 0.2521], ["H", 0.1667, 0.1667, 0.2521], ["H", 0.3333, 0.5, 0.2521], ["H", 0.5, 0.8333, 0.2521], ["H", 0.6667, 0.6667, 0.2521], ["H", 0.6667, 0.1667, 0.2521], ["H", 0.8333, 0.5, 0.2521], ["H", 0.0, 0.8333, 0.2521], ["H", 1.0, 0.3333, 0.2521], ["Ga", 0.2759, 0.9481, 0.8089], ["O", 0.8259, 0.0429, 0.9062], ["O", 0.1713, 0.8433, 0.6229], ["Dy", 0.2621, 0.9935, 0.7047], ["Dy", 0.6978, 0.5022, 0.8825], ["Dy", 0.6075, 0.6478, 0.9414], ["N", 0.9294, 0.0584, 0.7851], ["N", 0.1909, 0.3777, 0.7442], ["Dy", 0.6274, 0.7859, 0.7269], ["O", 0.1557, 0.2866, 0.6264], ["N", 0.0904, 0.899, 0.7951], ["O", 0.1935, 0.1136, 0.8538], ["Dy", 0.3246, 0.5233, 0.7093], ["Dy", 0.6833, 0.8521, 0.8779], ["N", 0.4324, 0.1369, 0.8078], ["N", 0.1337, 0.0606, 0.7336], ["O", 0.6711, 0.3362, 0.6234], ["Dy", 0.6945, 0.1122, 0.7048], ["Ga", 0.055, 0.0111, 0.7691], ["N", 0.3454, 0.1643, 0.9595], ["O", 0.8939, 0.8673, 0.6898], ["Ga", 0.8388, 0.0202, 0.9453], ["O", 0.5955, 0.0164, 0.864], ["N", 0.6111, 0.9659, 0.7474], ["Dy", 0.4711, 0.6471, 0.6471], ["O", 0.76, 0.7123, 0.7422], ["O", 0.5246, 0.3928, 0.913], ["Dy", 0.993, 0.7977, 0.9342], ["Dy", 0.6085, 0.3587, 0.7087], ["Dy", 0.3169, 0.2786, 0.7483], ["O", 0.8579, 0.6781, 0.6278], ["O", 0.9614, 0.9846, 0.6249], ["O", 0.2236, 0.3006, 0.898], ["Ga", 0.8362, 0.3825, 0.9416], ["N", 0.4084, 0.0345, 0.906], ["O", 0.8107, 0.1642, 0.9585], ["Dy", 0.056, 0.8647, 0.8643], ["Dy", 0.0252, 0.8719, 0.6494], ["Dy", 0.0421, 0.3462, 0.6558], ["N", 0.9138, 0.1521, 0.6961], ["O", 0.6686, 0.3295, 0.9621], ["N", 0.9796, 0.9899, 0.9583], ["Dy", 0.9856, 0.4914, 0.8781], ["Ga", 0.7421, 0.0056, 0.7783], ["Dy", 0.2908, 0.4805, 0.8661], ["N", 0.3275, 0.8137, 0.7911], ["N", 0.7016, 0.1189, 0.8038], ["N", 0.3751, 0.6583, 0.9605], ["O", 0.0266, 0.7247, 0.7279], ["Ga", 0.8293, 0.5382, 0.8221], ["N", 0.022, 0.514, 0.6312], ["N", 0.2782, 0.6955, 0.7334], ["O", 0.3674, 0.1569, 0.626], ["Dy", 0.8592, 0.8346, 0.8112], ["Ga", 0.3992, 0.8624, 0.7529], ["O", 0.0726, 0.3392, 0.8503], ["O", 0.842, 0.6742, 0.8475], ["Dy", 0.3621, 0.2013, 0.8848], ["O", 0.4918, 0.466, 0.9657], ["O", 0.6047, 0.9949, 0.6669], ["O", 0.8844, 0.9357, 0.8533], ["O", 0.4442, 0.1602, 0.6844], ["Ga", 0.1386, 0.6656, 0.7081], ["Dy", 0.1646, 0.1681, 0.9386], ["O", 0.4751, 0.6095, 0.7498], ["Dy", 0.5767, 0.1668, 0.7678], ["Ga", 0.4073, 0.2892, 0.8199], ["Dy", 0.9843, 0.3415, 0.7338], ["Dy", 0.515, 0.8711, 0.8194], ["O", 0.7444, 0.2806, 0.7355], ["O", 0.4944, 0.9946, 0.9618], ["O", 0.5507, 0.3522, 0.7542], ["O", 0.2701, 0.4611, 0.6665], ["O", 0.1534, 0.0762, 0.6757], ["O", 0.9894, 0.6847, 0.8944], ["Dy", 0.0547, 0.6915, 0.773], ["Dy", 0.3192, 0.2838, 0.6556], ["O", 0.2474, 0.8661, 0.8474], ["Ga", 0.5096, 0.3271, 0.9484], ["O", 0.4802, 0.4747, 0.6278], ["O", 0.4023, 0.3643, 0.7063], ["O", 0.4629, 0.7238, 0.8556], ["O", 0.1575, 0.3301, 0.9616], ["Dy", 0.3555, 0.8208, 0.882], ["N", 0.5231, 0.3461, 0.8537], ["N", 0.8325, 0.6202, 0.7895], ["O", 0.0837, 0.9879, 0.9041], ["O", 0.5389, 0.8537, 0.912], ["O", 0.6474, 0.8208, 0.6246], ["O", 0.6917, 0.686, 0.8996], ["O", 0.7174, 0.2892, 0.677], ["O", 0.0379, 0.4667, 0.78], ["Dy", 0.1848, 0.5113, 0.938], ["O", 0.3333, 0.7047, 0.6251], ["O", 0.7722, 0.5586, 0.6913], ["O", 0.8012, 0.6696, 0.9592], ["N", 0.8437, 0.3972, 0.8385], ["O", 0.841, 0.1762, 0.6278], ["O", 0.5239, 0.693, 0.6898], ["Dy", 0.6085, 0.5503, 0.7743], ["Ga", 0.8655, 0.7152, 0.7126], ["Dy", 0.9407, 0.2936, 0.8108], ["Dy", 0.791, 0.9905, 0.6508], ["Dy", 0.2805, 0.5382, 0.7758], ["Ga", 0.0199, 0.0637, 0.7036], ["O", 0.6539, 0.813, 0.7992], ["Dy", 0.8193, 0.4889, 0.6506], ["Ga", 0.347, 0.0085, 0.9431], ["O", 0.3971, 0.0286, 0.7407], ["O", 0.6713, 0.8597, 0.9615], ["Ga", 0.1729, 0.6938, 0.6399], ["O", 0.1826, 0.8559, 0.9588], ["O", 0.166, 0.7759, 0.6759], ["O", 0.0602, 0.4794, 0.6979], ["Dy", 0.0323, 0.1394, 0.8729], ["Dy", 0.6222, 0.2007, 0.8389], ["N", 0.7901, 0.3468, 0.9035], ["Dy", 0.5513, 0.145, 0.6477], ["Dy", 0.6461, 0.1054, 0.9094], ["N", 0.0008, 0.513, 0.9576], ["N", 0.3802, 0.4137, 0.7974], ["Ga", 0.4917, 0.8358, 0.9492], ["N", 0.212, 0.5823, 0.8923]]}, "definitions": "The barrier for holes is the channel's valence edge less the insulator's, and that for electrons is the insulator's conduction edge less the channel's. By our own rule, the glass's valence edge passes over one filled level for every 20 anions, which in oxides usually puts it 0.2 to 0.7 eV under the highest, and with nitrogen can put it further. Its conduction edge passes over up to as many empty levels that are spread over fewer than ten atoms.", "run_times": ["r²SCAN and HSE06 on the channel's crystal in our DFT code (4 atoms): 11 s on 16 vCPUs (Intel Xeon).", "melt, quench and vibrations of the glass with PET-MAD, 6 runs (106 atoms): 939 to 1,050 s each on 4 vCPUs (Intel Xeon).", "r²SCAN relaxation of the glass in our DFT code, 6 runs (106 atoms): 121 to 593 s each on 16 vCPUs (AMD EPYC, Intel Xeon).", "levels of the glass in our DFT code, once with HSE06 and twice with dielectric-dependent PBE0, 6 runs (106 atoms): 275 to 539 s each on 16 vCPUs (AMD EPYC).", "melt and quench of the insulator on the channel with PET-MAD, 10 runs (291 atoms): 633 to 2,112 s each on 16 vCPUs (AMD EPYC, Intel Xeon).", "r²SCAN relaxation of the stack in our DFT code, 10 runs (381 atoms): 438 to 1,362 s each on 16 vCPUs (AMD EPYC, Intel Xeon)."]}